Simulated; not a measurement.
{"formula": "Rb2RuF6", "space_group": "P-3m1", "property": "magnetic ground state among collinear orders", "method": {"name": "r²SCAN", "program": "dft", "known_error": "On insulators without a U in our tests, it told rightly whether a magnet has a net moment or is an antiferromagnet in 124 of 135, missed measured ordered moments by 0.4 μB on average, and gave an order to 9 of 22 that really have none. Its competing phases and elements may have used any of our builds. Put on one zero, their energies agreed within 0.13 meV per atom in nine of ten, but about one magnetic run in fifty ended in another state."}, "notes": ["The moments are spins alone, and a site's is that within a sphere whose radius is about 0.4 of its atom's shortest bond. That holds only a third to three quarters of a 4d or 5d ion's spin."], "caution": "Some of these results are doubtful; see the notes after them.", "structure": {"cell": {"a": 5.929, "c": 4.787}, "sites": [["Rb", "2d", "1/3", "2/3", 0.2916], ["Ru", "1a", 0, 0, 0], ["F", "6i", 0.1561, 0.8439, 0.7757]], "relaxed_in": "r²SCAN", "starting_structure": "a calculated one, made by putting other elements into a structure from the Materials Project or the Crystallography Open Database and relaxing it with the learned potential PET-OMat"}, "values": {"magnetic_order": "antiferromagnetic", "kind_of_order_is_decided_in_this_method": false, "net_moment_μB_per_formula_unit": 0.0, "site_moments_μB": {"Ru": [1.18, -1.18], "F": [0.07, -0.07, 0.04, -0.04]}, "list_of_orders_from_another_structure_or_filling": [{"order": "the ground state's order (spins opposed in half of the Ru–Ru pairs at 4.78 Å and 2/3 at 5.93 Å)", "energy_meV_per_magnetic_atom": -127}, {"order": "spins opposed in all of the Ru–Ru pairs at 4.78 Å and 2/3 at 5.93 Å", "energy_meV_per_magnetic_atom": -126}, {"order": "spins opposed in none of the Ru–Ru pairs at 4.78 Å and 2/3 at 5.93 Å", "energy_meV_per_magnetic_atom": -117}, {"order": "parallel spins", "energy_meV_per_magnetic_atom": 0}]}, "ground_state": {"method": "r²SCAN", "program": "dft", "energy_above_hull_meV_per_atom": 0}, "notes_on_the_results": {"notes": ["By their coarse meshes of k-points, the list's energies can be several meV off.", "The magnetic order is undecided, since the lowest states are too close to rank with confidence. One of them has a net moment of 2.0 μB per formula unit, and the values are for another. Spins are opposed in half of the Ru–Ru pairs at 4.79 Å and in 2/3 at 5.93 Å. The spins form (111) layers 2.5 Å apart, two up and two down.", "This is the lowest state found from eight collinear starts. The list's distances and energies, per Ru, are from rougher runs with fewer k-points, on the structure to which parallel spins first relaxed. With the two compared states relaxed and with the full k-points, this state lies 0.4 meV per Ru below parallel spins. The gap depends on the order: in r²SCAN and on the same k-points, another state, with a net moment of 2.0 μB per formula unit, has a gap that is 0.10 eV narrower. The list leaves out further states, from +2.0 up. In the list, the state at 0 is a metal.", "The starting structure's symmetry leaves electrons in a partly filled degenerate level, which this order's lower symmetry splits. Parallel spins weren't found with the same distortion, so the small difference between the two may hold more than a coupling of the spins.", "In its magnetic order, a distortion strains the crystal by up to 1.2% and shifts atoms by up to 0.04 Å, which is averaged out in the structure that is given. Before that averaging, Ru has 6 F (4 at 1.92 and 2 at 1.95 Å).", "The list is from before parallel spins gained 149 meV per Ru, so its differences hold much of that gain, and aren't couplings of the spins.", "Without a U, the gap in r²SCAN of a compound with moments on an open d shell can be several times too narrow.", "The ground state leaves out spin–orbit coupling, which is strong on Ru, and can change or remove the moments, and with them the order and any gap."]}}